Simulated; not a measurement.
{"material": "amorphous Si₇₄Y₂₆ oxynitride with 58% N", "nominal_atomic_percent": {"N": 34.32, "O": 24.85, "Si": 30.21, "Y": 10.61}, "how_its_cells_were_made": "The learned potential PET-MAD-S 1.6 cooled 6 melts of about 101 atoms (starting temperature 3700 to 4300 K) at 81 to 94 K/ps, with its pressure corrected to DFT's, to 45% of their starting temperature, and then to 300 K in a few ps. VASP, in r²SCAN+rVV10 without spin, then relaxed each glass's atoms and volume at 0 K. Springs kept the hot anions from pairing. So fast a quench leaves more disorder than a real glass has, and the composition may really crystallise or unmix.", "cell": "Number 6 of 6. One cell's values scatter about the glass's.", "atoms_in_the_cell": {"N": 34, "O": 24, "Si": 30, "Y": 10}, "structure": {"method": "A learned potential's quench, last relaxed in r²SCAN+rVV10 by our DFT code.", "cubic_cell_side_angstrom": 10.663, "positions_angstrom": {"N": [[1.75, 3.33, 8.61], [1.57, 4.54, 4.33], [6.02, 7.77, 5.91], [8.64, 10.6, 8.3], [1.67, 9.89, 3.18], [1.53, 5.6, 6.56], [0.43, 6.96, 0.92], [10.63, 7.99, 6.94], [3.99, 4.79, 2.81], [2.33, 8.01, 7.87], [0.52, 5.82, 8.83], [1.87, 9.81, 5.8], [8.55, 7.7, 1.85], [8.03, 2.2, 6.1], [1.48, 1.91, 2.63], [4.89, 9.49, 7.86], [3.36, 3.3, 6.37], [8.54, 9.66, 4.25], [2.39, 1.14, 0.03], [3.81, 0.02, 1.97], [5.19, 0.9, 10.09], [10.08, 3.96, 6.93], [5.87, 3.52, 4.5], [3.76, 7.9, 1.35], [0.94, 10.43, 8.43], [3.39, 1.17, 8.01], [4.18, 5.77, 5.36], [3.99, 8.56, 4.03], [6.13, 1.52, 7.9], [4.74, 2.66, 1.2], [6.26, 9.27, 2.36], [7.47, 8.17, 7.88], [9.54, 7.97, 9.85], [1.56, 7.28, 4.24]], "O": [[3.16, 9.65, 9.67], [7.25, 3.01, 10.03], [9.35, 5.04, 10.58], [10.21, 1.72, 9.74], [10.58, 3.97, 2.34], [2.37, 4.3, 0.89], [7.08, 5.49, 9.38], [6.18, 0.79, 3.85], [10.61, 2.29, 4.7], [6.26, 7.2, 0.62], [8.34, 3.81, 3.95], [3.27, 1.16, 4.49], [4.67, 3.45, 8.9], [4.57, 5.32, 0.28], [4.49, 7.26, 9.33], [7.34, 5.0, 6.26], [7.46, 9.34, 10.51], [5.95, 6.36, 3.73], [9.8, 6.16, 4.65], [6.78, 10.4, 6.31], [8.14, 0.79, 2.32], [10.43, 9.7, 1.2], [7.39, 4.49, 1.4], [10.35, 1.31, 6.95]], "Si": [[7.72, 4.56, 10.47], [4.92, 0.41, 8.48], [3.3, 3.0, 8.07], [4.55, 9.1, 2.44], [2.23, 8.83, 4.41], [2.82, 4.74, 5.65], [4.95, 7.29, 4.74], [2.58, 0.69, 3.09], [2.33, 0.42, 9.2], [9.7, 2.6, 6.14], [1.18, 9.17, 7.17], [7.16, 8.39, 1.19], [9.84, 8.2, 0.92], [0.73, 6.02, 4.96], [7.58, 0.88, 7.21], [5.87, 2.4, 9.45], [1.07, 6.89, 7.64], [3.72, 8.5, 8.63], [5.07, 4.96, 4.03], [3.96, 4.15, 1.28], [10.28, 6.39, 10.11], [0.79, 3.21, 3.49], [10.14, 0.72, 8.52], [0.7, 4.41, 7.82], [7.41, 3.74, 5.28], [6.27, 8.98, 6.99], [7.29, 10.36, 3.32], [4.73, 6.91, 0.31], [8.29, 8.95, 9.13], [4.04, 1.2, 0.69]], "Y": [[6.79, 2.57, 2.45], [6.16, 6.08, 7.62], [0.88, 2.86, 0.37], [8.69, 7.9, 5.63], [1.93, 9.36, 0.94], [1.82, 1.33, 6.18], [5.14, 1.66, 5.48], [2.18, 6.1, 2.33], [10.11, 0.12, 3.15], [8.98, 5.52, 2.57]]}}, "density": {"method": "The volume that VASP's r²SCAN+rVV10 gave after the learned potential's quench.", "known_error": "It was 4% from the measured density (root mean square) in 45 oxide glasses and dense films.", "g_per_cm3": 3.55}, "thermal_conductivity": {"method": "Calculated by the harmonic theory of Allen and Feldman, in r²SCAN+rVV10 without spin, by our plane-wave PAW DFT code. That relaxed the cell's atoms again at its volume, to 0.003 eV/Å, and found its force constants by perturbation theory, at 500 eV and Γ. They were interpolated to 4×4×4 wavevectors, with the long-ranged forces of the Born charges. A mode's diffusivity sums its couplings to the others by the heat flux, and we gave that sum's delta function a Gaussian's standard deviation of 1.6 meV, which is four spacings of the lower half of the modes. The modes have Bose–Einstein statistics, and the structure is frozen at every temperature. Anharmonicity, the long free paths of sound waves, any electrons' heat and a film's interfaces are left out.", "known_error": "It usually reads low, and it failed its check on films. For about 55 bulk oxide glasses at room temperature, it gave a median 0.8 of the measured value, and 0.65 to 1.1 for eight in ten. About a quarter of those were measured as diffusivities, which we multiplied by our own heat capacities. For 19 oxide and nitride films the median was 0.8 too, but that range was 0.5 to 1.6, and it predicted the changes between one laboratory's films no better than assuming none. In–Zn and In–Ga–Zn oxides read 0.45 to 0.75, and no oxide of Hf or Zr could be checked. Other temperatures are nearly unchecked, and the cold values can be much lower still, as Si₃N₄'s was at 100 K.", "at_300_k_w_per_m_k": 0.927, "along_x_y_and_z_at_300_k_w_per_m_k": [0.871, 1.05, 0.861], "by_temperature_w_per_m_k": {"100 K": 0.399, "150 K": 0.591, "200 K": 0.736, "250 K": 0.845, "300 K": 0.927, "400 K": 1.04, "500 K": 1.11, "600 K": 1.15}}, "dielectric_response": {"method": "Perturbation theory in r²SCAN+rVV10 by our DFT code, on a shifted 2×2×2 mesh, with the ions' part from the harmonic modes at Γ. One soft mode can dominate that part in a cell.", "known_error": "These weren't themselves checked against measurements. In 356 oxide cells both constants were a median 2% above those of a method in VASP, whose static constant erred by about 25% against measured oxides. That one was 1.6 to 1.8 times too high for five of nine films with much La or Zr, and only 0.4 to 0.6 of the four highest measured constants, those of Nb₂O₅, SrTa₂O₆, LaLuO₃ and a bismuth borate.", "electronic_dielectric_constant": 3.79, "static_dielectric_constant": 11.1, "mean_born_charges_e": {"N": -2.44, "O": -2.09, "Si": 3.2, "Y": 3.7}}, "run_times": ["r²SCAN+rVV10 relaxation, perturbation theory with a field and Allen–Feldman sums in our DFT code (98 atoms): 444 s on 16 vCPUs (AMD EPYC)."]}